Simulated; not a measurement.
{"molecule": "ScOBr", "what": "The cross section and rate for the ionisation of bromooxoscandium by electrons, with its polarisability, in the gas", "formula": "BrOSc", "about": "Each species is calculated as one molecule in vacuum, in its lowest form found. Molecules are chosen to fill series, and some have never been made.", "series": ["The ions of MOBr, in the gas", "The ions of Sc(O)X, in the gas"], "method": {"structure": "The lowest form found of the neutral, a singlet, from starts that the learned potential OrbMol-v2 proposed. It was relaxed in ωB97X-D3(BJ), in PySCF.", "cross_section": "The binary-encounter-Bethe (BEB) model of Kim and Rudd (Phys. Rev. A 50, 3954), a formula with no fitted constant, on the binding and kinetic energies of Hartree–Fock orbitals from PySCF 2.15.1. Those are in def2-TZVP. The level with the largest share (87%) of the orbital that ωB97X-D3(BJ)'s ion lacks is moved to ωB97M-V's vertical ionisation energy, as is any that lies above that, and the others keep Hartree–Fock's energies, which are often too deep. The rates depend strongly on those levels, so they're rougher than the peak. It's the total over all the ions that a collision gives, but leaves out excitation followed by autoionisation. Orbitals of like energies are listed together. Atoms beyond Ne have that basis uncontracted, and SBKJC core potentials, after Huo and Kim (Chem. Phys. Lett. 319, 576). Ionisation from those cores is left out.", "on_G₀W₀'s_levels": "The same sum, on ωB97X-D3(BJ)'s orbitals in that basis, with their binding energies from PySCF's G₀W₀ (density-fitted, by analytic continuation), and with no level moved. Each estimates a band of the photoelectron spectrum, without spin–orbit coupling, though beyond about 20 eV a real band often breaks up into satellites. Levels that DFT puts deeper than 40 eV only keep DFT's energies, and are marked so. A level's make-up is Löwdin's, in the free atoms' orbitals.", "dipole_and_polarisability": "ωB97M-V without its VV10 term, in PySCF, with all electrons in x2c-TZVPPall and diffuse functions. The polarisability is the electronic part alone, from the dipole in small static fields."}, "checks_against_measurements": ["On 1 measured peak cross section of a transition metal's compound, BEB on Hartree–Fock's levels is off by 0.30 Å² (2.0%), but that is too few to judge. BEB on G₀W₀'s levels is off by 9.7%.", "The rates, and the cross sections away from the peak, aren't checked.", "On 23 measured first photoelectron bands of transition metals' compounds (mostly closed shells), G₀W₀ is off by a mean of 0.25 eV (2.6%) and at most 0.7 eV, which passes the limit of 5% that was set beforehand. Their deeper levels aren't checked.", "On 16 measured polarisabilities (of hydrides, halides, three metallocenes and OsO4), ωB97M-V is off by a mean of 0.31 Å³ (3.6%), which passes the limit of 6% that was set beforehand, as do its trends. It had no case like this one, so this counts as unchecked."], "doubts": ["Some of these results are doubtful; see the notes after them."], "vertical_ionisation_energy_eV": {"ωB97M-V": 10.04, "PBE0-D3(BJ)": 9.73, "r²SCAN-D4": 9.56, "B2GP-PLYP-D3(BJ)": 10.42, "CCSD(T)": 10.16}, "Hartree–Fock_orbitals_[binding_eV,kinetic_eV,electrons]": [[10.7, 24.5, 2, "moved to the ionisation energy"], [10.9, 18.1, 2], [11.3, 34.5, 2], [11.8, 54.8, 4], [12.4, 44.9, 2], [26.8, 14.1, 2], [30.5, 82.7, 2], [44.3, 56.8, 4], [45.3, 54.6, 2], [71.9, 32.1, 2], [557.2, 794.6, 2]], "BEB_cross_section_Å²": {"12 eV": 0.552, "15 eV": 2.26, "20 eV": 4.55, "30 eV": 7.14, "50 eV": 9.02, "70 eV": 9.35, "100 eV": 9.02, "200 eV": 7.12, "500 eV": 4.19, "1000 eV": 2.54}, "its_peak": {"eV": 69, "Å²": 9.35}, "BEB_rate_coefficient_for_Maxwellian_electrons_m³_per_s": {"kT = 2 eV": {"value": 3.3e-16, "with_the_methods'_highest_and_lowest_ionisation_energies": [3e-16, 3.8e-16]}, "kT = 3 eV": {"value": 2.7e-15, "with_the_methods'_highest_and_lowest_ionisation_energies": [2.5e-15, 2.9e-15]}, "kT = 5 eV": {"value": 1.6e-14, "with_the_methods'_highest_and_lowest_ionisation_energies": [1.6e-14, 1.7e-14]}, "kT = 10 eV": {"value": 7.5e-14, "with_the_methods'_highest_and_lowest_ionisation_energies": [7.3e-14, 7.8e-14]}}, "on_G₀W₀'s_levels": {"G₀W₀_levels_[binding_eV,kinetic_eV,electrons,make-up]": [[10.0, 35.1, 2, "69% Br 4p, 27% O 2p"], [10.3, 19.3, 2, "90% Br 4p"], [10.6, 32.8, 2, "61% Br 4p, 28% O 2p"], [11.0, 58.4, 4, "71% O 2p"], [11.5, 38.9, 2, "47% Br 4p, 33% O 2p"], [22.6, 14.9, 2, "91% Br 4s"], [25.8, 84.1, 2, "80% O 2s"], [39.2, 55.5, 6, "96% Sc 3p"], [61.6, 31.8, 2, "98% Sc 3s", "DFT's"], [521.4, 793.9, 2, "100% O 1s", "DFT's"]], "BEB_cross_section_Å²": {"12 eV": 0.861, "15 eV": 2.71, "20 eV": 5.09, "30 eV": 7.87, "50 eV": 9.91, "70 eV": 10.3, "100 eV": 9.88, "200 eV": 7.79, "500 eV": 4.57, "1000 eV": 2.77}, "its_peak": {"eV": 70, "Å²": 10.3}, "BEB_rate_coefficient_for_Maxwellian_electrons_m³_per_s": {"kT = 2 eV": 4.2e-16, "kT = 3 eV": 3.2e-15, "kT = 5 eV": 1.9e-14, "kT = 10 eV": 8.4e-14}, "agreement": "Its first level, at 10.04 eV, is within 1% of ωB97M-V's vertical ionisation energy without its spin–orbit shift. Its peak is 10% above that on Hartree–Fock's levels, and its rate at kT = 3 eV is 21% above theirs."}, "in_ωB97M-V": {"dipole_moment_D": 5.63, "mean_polarisability_Å³": 8.12}, "atoms_in_ωB97X-D3(BJ)_Å": "Sc 0.000 0.000 0.000; O -1.552 -0.240 0.526; Br 1.469 -1.377 -1.507", "notes_on_the_results": {"doubts": ["In B2GP-PLYP-D3(BJ), ScOBr⁺ at the neutral's structure slid away from the electronic state that it started in."]}, "run_times": ["ωB97X-D3(BJ) relaxations of a neutral species, with its vibrations, and its single points in four functionals and with spin–orbit coupling, and its ions at that structure, its Hartree–Fock orbitals and its dipole in small fields, in PySCF (3 atoms): 192 s on 4 vCPUs (AMD EPYC).", "ωB97X-D3(BJ) single points of a neutral and its cation, with the neutral's Hartree–Fock orbitals and G0W0 levels, in PySCF (3 atoms): 37 s on 4 vCPUs (AMD EPYC)."]}